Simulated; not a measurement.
{"material": "amorphous SiO₂/largely crystalline HfO₂ with an oxide layer of 50% Pr and 50% Zr", "family": "dipole layers between amorphous silica and largely crystalline hafnia", "design": {"dopant": "Zr", "codopant": "Pr", "share": 50}, "added_cations_1e14_per_cm2": {"Pr": 3.63, "Zr": 3.63}, "method": "Learned potentials made this structure. NEP89 quenched the two films, and PET-MAD relaxed them, and then, with every mass set to 25 u, melted the middle of the stack at 5000 K, held it at 3200 K for 4.5 ps, cooled it to 1400 K in 9 ps and then to 100 K, and relaxed it. r²SCAN in our DFT code at 500 eV (PAW, Γ point, dipole correction) then relaxed it for up to 12 steps, towards 0.12 eV/Å. Atoms tagged 0 stayed where the potentials put them, and those tagged 2 moved as one body. The undoped stacks' and crystalline oxides' values were calculated beforehand in our DFT code, with the same PAW files. A threshold shift is the vacuum step of a blank, which is the same stack with a layer of HfO₂, less this stack's. The learned potential is poor for open 4f shells, so it melted La in place of Pr, and only the DFT relaxation tells the two apart. There Pr is trivalent, with its 4f electrons held in the core, so their levels are left out of the gap.", "check_against_measurements": "This method missed its check: for six elements, differences between mean shifts were 0.32 V off, where 0.25 was allowed and predicting no change gives 0.44. That supports a large change's direction, and not its size. The other quantities are unchecked. No measured shift was compared for Pr. No measured shift was compared for Zr.", "limits": "There is no silicon channel, gate metal or fixed charge, and the layer was put at the interface by hand. The potentials have no explicit long-range electrostatics. PET-MAD's energies favour large dipoles more than r²SCAN's do, so it probably exaggerates differences between layers. The slab's free faces can set its gap. The melt's height is fixed by an assumed volume for each oxide, which the added thickness mostly repeats.", "note": "This is one small glass. Its step scatters from glass to glass by 0.6 to 1.2 V, depending on the layer, so only the mean of many is a prediction. A state's shares are as our DFT code divides it among the atoms, and another division would give other shares.", "caution": "Some of these results are doubtful; see the notes after them.", "zero_of_the_shifts": "The blank only adds HfO₂ to HfO₂, which should shift nothing, yet its vacuum step lies 0.26 ± 0.05 V from that of the stack with no layer, for an unknown cause. So the zero of these shifts is unsure by about that much, and those from the blank were mostly more negative than the measured ones.", "threshold_shift_of_all_cells_V": {"mean": -0.477, "standard_error": 0.066, "cells": 127, "mean_from_the_stack_with_no_layer": -0.214}, "r2SCAN": {"vacuum_step_hafnia_less_silica_eV": -0.511, "slab_gap_eV": 3.821, "highest_filled_state_shares": {"Si": 0.0, "O": 0.95, "Hf": 0.04, "Pr": 0.01, "Zr": 0.01}, "lowest_empty_state_shares": {"Si": 0.02, "O": 0.42, "Hf": 0.03, "Pr": 0.18, "Zr": 0.35}, "threshold_shift_V": -1.029, "largest_force_left_eV_per_angstrom": 0.352, "dopants": {"Pr": {"effective_coordination_number": 5.49, "oxygen_bond_angstrom": 2.403, "share_of_its_oxygens_on_Si": 0.27, "share_of_its_oxygens_on_Hf": 0.86}, "Zr": {"effective_coordination_number": 5.03, "oxygen_bond_angstrom": 2.061, "share_of_its_oxygens_on_Si": 0.47, "share_of_its_oxygens_on_Hf": 0.47}}, "Si_O_Si_bridges": 41, "oxygens_on_one_Si": 14, "O_O_bonds": 0}, "structure_from_the_learned_potentials": {"cell_angstrom": [10.5, 10.5, 30.0], "elements": "Si O Si O O O O Si Si Si O Si Si O O O O O Si O O O Si Si O O Si O O Si Si O Si O O O O O Si O O Si O O O O O Si Si O O O O Si Si O O O O O O Si Si O O O O Si O Si O O O Hf Hf O Hf Hf O Hf Hf O O O O O O O O O Hf Hf Hf O O O O O O O Hf Hf Hf Hf O O O O Hf O O O Hf O O Hf O O O O O Hf O O O O O Hf O O O O Hf O Hf Hf Hf Hf O O O O O Hf Pr O O Pr Zr O Pr O Zr O O O O O Zr O O O Zr O Pr O", "tags": "1111100100001101100111010101011000010011100001010010110000011100101110112221112112112111112221111212111212121111121222121121221211121111121112211111111111111111111111", "positions_angstrom": [[6.405, 6.982, 9.872], [3.674, 5.388, 16.424], [1.073, 3.087, 13.732], [7.691, 7.663, 15.514], [7.18, 0.478, 9.889], [4.228, 0.771, 6.274], [3.615, 0.023, 8.629], [0.023, 6.634, 10.387], [8.544, 1.323, 6.39], [1.654, 8.799, 6.895], [7.317, 7.693, 6.372], [6.32, 3.353, 6.427], [8.84, 4.071, 13.996], [7.649, 3.859, 9.856], [10.498, 6.438, 8.816], [6.476, 5.972, 11.155], [1.084, 5.636, 11.096], [3.289, 8.769, 6.726], [4.272, 9.977, 7.244], [6.778, 8.399, 10.584], [0.113, 9.925, 12.534], [0.348, 1.672, 13.813], [1.027, 1.058, 6.106], [6.167, 3.29, 9.439], [3.034, 5.487, 8.292], [5.761, 2.317, 10.716], [7.544, 6.204, 7.014], [9.08, 6.063, 10.955], [8.376, 9.32, 8.255], [6.715, 1.109, 11.279], [8.623, 4.438, 11.018], [3.107, 3.1, 7.401], [0.102, 6.146, 7.236], [7.594, 2.522, 5.842], [7.888, 10.376, 5.975], [10.004, 3.585, 10.852], [9.104, 5.886, 6.707], [1.35, 9.315, 8.436], [1.065, 4.011, 10.903], [9.733, 0.021, 10.164], [0.343, 8.15, 10.802], [2.081, 4.222, 7.936], [1.308, 1.248, 7.711], [0.946, 4.78, 6.928], [2.177, 1.953, 5.328], [1.796, 3.291, 12.206], [8.712, 1.345, 8.035], [6.466, 9.002, 12.085], [7.343, 9.203, 6.975], [6.665, 4.953, 6.434], [4.879, 3.354, 15.688], [1.139, 9.95, 5.848], [5.72, 10.479, 11.946], [4.056, 5.682, 9.542], [8.544, 0.18, 9.159], [5.803, 9.532, 7.366], [6.145, 2.661, 7.905], [0.892, 7.412, 6.586], [7.179, 6.339, 8.593], [8.131, 4.19, 12.527], [1.636, 3.648, 9.426], [0.408, 9.802, 10.99], [2.012, 0.276, 8.823], [4.918, 3.121, 5.59], [3.642, 5.734, 11.116], [10.025, 1.533, 5.746], [1.695, 0.219, 10.438], [5.195, 4.995, 15.857], [5.054, 4.42, 9.385], [3.613, 2.255, 6.101], [4.874, 7.072, 9.311], [5.482, 8.04, 12.965], [1.871, 9.744, 22.823], [8.877, 8.072, 23.954], [0.138, 5.636, 22.345], [0.074, 2.055, 17.777], [8.906, 2.717, 21.715], [8.585, 6.066, 16.747], [8.887, 4.646, 22.851], [3.479, 5.864, 18.486], [5.437, 7.944, 20.182], [7.128, 6.827, 24.082], [5.515, 2.0, 19.926], [7.363, 1.13, 21.503], [5.375, 1.68, 23.528], [9.129, 4.026, 17.046], [10.391, 8.992, 20.062], [3.511, 6.323, 20.448], [9.001, 5.51, 18.866], [5.089, 7.011, 18.481], [3.618, 0.344, 23.361], [7.119, 0.344, 23.372], [5.375, 8.081, 23.947], [1.85, 1.801, 19.766], [0.08, 9.817, 17.264], [9.864, 9.217, 14.847], [7.137, 9.052, 20.182], [3.63, 9.266, 24.664], [3.731, 9.053, 20.462], [8.878, 1.676, 23.544], [0.251, 0.344, 19.019], [3.054, 3.322, 16.921], [3.566, 0.549, 19.548], [3.638, 5.639, 22.344], [5.299, 10.316, 18.66], [1.877, 1.68, 23.526], [7.052, 6.33, 20.413], [1.866, 7.173, 22.147], [5.408, 0.776, 16.726], [3.619, 1.173, 21.534], [8.518, 7.785, 18.019], [8.56, 2.694, 14.743], [1.862, 2.663, 21.664], [5.388, 4.653, 22.841], [3.602, 3.703, 21.337], [0.117, 0.342, 23.371], [5.368, 7.172, 22.141], [3.627, 6.825, 24.084], [7.838, 9.18, 12.932], [0.123, 9.262, 24.672], [2.277, 3.102, 14.842], [7.025, 0.512, 19.563], [7.117, 9.265, 24.672], [1.69, 4.363, 18.043], [1.887, 4.65, 22.842], [0.128, 6.821, 24.09], [7.082, 3.73, 21.35], [7.143, 5.636, 22.343], [0.171, 3.804, 21.023], [2.029, 9.869, 18.916], [10.282, 6.838, 16.011], [5.376, 9.745, 22.812], [8.65, 9.252, 16.586], [1.969, 7.228, 18.402], [10.34, 3.91, 18.812], [8.922, 7.378, 19.969], [5.306, 2.761, 21.81], [1.874, 8.076, 23.952], [3.579, 1.424, 17.459], [0.233, 6.461, 20.454], [0.015, 1.242, 21.512], [8.88, 7.169, 22.146], [8.871, 9.74, 22.826], [1.767, 8.068, 20.209], [6.671, 4.109, 18.938], [6.502, 5.215, 16.81], [5.119, 3.93, 12.958], [1.561, 8.354, 16.416], [8.754, 2.045, 16.789], [5.349, 6.087, 14.636], [9.299, 7.389, 13.729], [8.342, 0.498, 15.556], [9.21, 0.482, 13.667], [4.969, 0.439, 14.829], [4.307, 3.999, 18.435], [6.468, 9.557, 16.537], [8.739, 2.673, 19.603], [3.83, 8.374, 15.788], [5.077, 5.78, 12.538], [7.906, 1.382, 12.305], [10.481, 4.294, 13.804], [6.824, 1.994, 17.522], [5.593, 8.35, 15.137], [8.36, 5.398, 14.735], [4.189, 2.083, 13.492], [8.605, 0.246, 18.332]]}, "structure_after_r2SCAN": {"cell_angstrom": [10.5, 10.5, 30.0], "elements": "Si O Si O O O O Si Si Si O Si Si O O O O O Si O O O Si Si O O Si O O Si Si O Si O O O O O Si O O Si O O O O O Si Si O O O O Si Si O O O O O O Si Si O O O O Si O Si O O O Hf Hf O Hf Hf O Hf Hf O O O O O O O O O Hf Hf Hf O O O O O O O Hf Hf Hf Hf O O O O Hf O O O Hf O O Hf O O O O O Hf O O O O O Hf O O O O Hf O Hf Hf Hf Hf O O O O O Hf Pr O O Pr Zr O Pr O Zr O O O O O Zr O O O Zr O Pr O", "tags": "1111100100001101100111010101011000010011100001010010110000011100101110112221112112112111112221111212111212121111121222121121221211121111121112211111111111111111111111", "positions_angstrom": [[6.346, 7.034, 9.807], [2.822, 5.76, 16.334], [0.555, 3.221, 13.725], [7.125, 7.801, 15.253], [7.163, 0.537, 9.842], [4.228, 0.771, 6.274], [3.615, 0.023, 8.629], [-0.022, 6.694, 10.386], [8.544, 1.323, 6.39], [1.654, 8.799, 6.895], [7.317, 7.693, 6.372], [6.32, 3.353, 6.427], [8.269, 4.128, 13.898], [7.611, 3.958, 9.708], [10.498, 6.438, 8.816], [6.406, 6.092, 11.131], [1.01, 5.68, 11.11], [3.289, 8.769, 6.726], [4.272, 9.977, 7.244], [6.653, 8.493, 10.429], [0.179, 10.005, 12.557], [-0.144, 1.809, 13.79], [1.027, 1.058, 6.106], [6.138, 3.339, 9.399], [3.034, 5.487, 8.292], [5.718, 2.398, 10.666], [7.544, 6.204, 7.014], [9.016, 6.147, 10.95], [8.376, 9.32, 8.255], [6.626, 1.168, 11.215], [8.505, 4.529, 10.921], [3.107, 3.1, 7.401], [0.102, 6.146, 7.236], [7.594, 2.522, 5.842], [7.888, 10.376, 5.975], [9.88, 3.676, 10.758], [9.104, 5.886, 6.707], [1.35, 9.315, 8.436], [0.938, 4.068, 10.872], [9.699, 0.001, 10.194], [0.335, 8.198, 10.794], [2.081, 4.222, 7.936], [1.308, 1.248, 7.711], [0.946, 4.78, 6.928], [2.177, 1.953, 5.328], [1.474, 3.371, 12.282], [8.712, 1.345, 8.035], [6.346, 9.069, 11.932], [7.343, 9.203, 6.975], [6.665, 4.953, 6.434], [4.113, 3.746, 15.625], [1.139, 9.95, 5.848], [5.624, 10.533, 11.833], [4.039, 5.716, 9.516], [8.544, 0.18, 9.159], [5.803, 9.532, 7.366], [6.145, 2.661, 7.905], [0.892, 7.412, 6.586], [7.179, 6.339, 8.593], [7.848, 4.198, 12.334], [1.607, 3.674, 9.442], [0.413, 9.841, 11.012], [2.012, 0.276, 8.823], [4.918, 3.121, 5.59], [3.578, 5.777, 11.066], [10.025, 1.533, 5.746], [1.675, 0.263, 10.422], [4.347, 5.362, 15.818], [5.033, 4.47, 9.344], [3.613, 2.255, 6.101], [4.828, 7.102, 9.22], [5.342, 8.161, 12.855], [0.96, 9.939, 22.668], [7.966, 8.267, 23.798], [-0.773, 5.831, 22.19], [-0.832, 2.178, 17.594], [7.984, 2.885, 21.574], [7.825, 6.157, 16.625], [7.976, 4.841, 22.695], [2.64, 6.09, 18.41], [4.624, 8.26, 20.032], [6.217, 7.022, 23.926], [4.64, 2.134, 19.758], [6.453, 1.315, 21.354], [4.464, 1.875, 23.372], [8.052, 4.068, 17.017], [9.526, 9.201, 19.928], [2.536, 6.529, 20.327], [8.168, 5.609, 18.744], [4.169, 7.313, 18.386], [2.707, 0.54, 23.205], [6.208, 0.539, 23.217], [4.464, 8.276, 23.792], [0.962, 1.983, 19.613], [-0.559, 9.87, 17.164], [9.556, 9.147, 14.751], [6.42, 9.246, 20.037], [2.719, 9.462, 24.508], [2.859, 9.255, 20.432], [7.967, 1.871, 23.388], [-0.556, 0.476, 18.87], [2.317, 3.472, 16.909], [2.749, 0.706, 19.47], [2.727, 5.834, 22.188], [4.486, 10.29, 18.676], [0.966, 1.875, 23.37], [6.166, 6.539, 20.241], [0.955, 7.368, 21.991], [4.484, 0.543, 16.627], [2.715, 1.407, 21.399], [7.734, 7.879, 17.837], [7.862, 2.834, 14.68], [0.954, 2.856, 21.516], [4.477, 4.848, 22.685], [2.697, 3.904, 21.166], [-0.794, 0.537, 23.215], [4.457, 7.367, 21.986], [2.716, 7.02, 23.929], [7.773, 9.173, 12.688], [-0.788, 9.457, 24.517], [1.693, 3.28, 14.871], [6.26, 0.716, 19.376], [6.206, 9.46, 24.517], [0.846, 4.445, 17.928], [0.976, 4.845, 22.687], [-0.783, 7.016, 23.935], [6.179, 3.935, 21.151], [6.232, 5.832, 22.188], [-0.762, 3.981, 20.821], [1.228, 10.043, 18.842], [9.593, 6.832, 15.959], [4.466, 9.94, 22.656], [8.104, 9.315, 16.435], [1.123, 7.419, 18.255], [9.482, 3.972, 18.66], [8.039, 7.568, 19.824], [4.402, 2.956, 21.638], [0.963, 8.271, 23.797], [2.797, 1.558, 17.38], [-0.655, 6.679, 20.321], [-0.877, 1.46, 21.38], [7.969, 7.364, 21.99], [7.96, 9.935, 22.671], [0.906, 8.252, 20.08], [5.935, 4.206, 18.733], [5.68, 5.615, 16.72], [5.069, 4.118, 13.011], [0.96, 8.483, 16.24], [7.856, 2.073, 16.604], [4.517, 6.419, 14.554], [8.88, 7.281, 13.674], [7.957, 0.504, 15.304], [9.02, 0.355, 13.531], [4.455, 0.721, 14.675], [3.556, 4.253, 18.305], [5.93, 9.634, 16.402], [7.787, 2.667, 19.461], [3.381, 9.041, 15.862], [4.957, 5.915, 12.505], [7.83, 1.399, 12.225], [9.936, 4.408, 13.812], [5.898, 1.86, 17.354], [5.073, 8.499, 15.007], [7.66, 5.47, 14.546], [3.717, 2.51, 13.588], [7.848, 0.312, 18.113]]}, "notes_on_the_results": {"known_limit": "Where our DFT code holds a lanthanide's 4f shell in the core, it uses pslibrary's PAW files with an added f projector. That projector was set by agreement with VASP, so a repeat in VASP isn't wholly independent. "}, "run_times": ["melt and quench of 2 cells with the learned potential PET-MAD, 64 runs (166 atoms): 2,256 to 5,454 s each on 4 vCPUs (AMD EPYC, Intel Xeon).", "r²SCAN relaxation in our DFT code, 128 runs (166 atoms): 138 to 1,035 s each on 16 vCPUs (AMD EPYC, Intel Xeon).", "HSE06 single point in our DFT code, 4 runs (166 atoms): 427 to 1,024 s each on 16 vCPUs (AMD EPYC, Intel Xeon)."]}